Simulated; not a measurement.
{"material": "HfO2 with Ce on 12.5% of the cation sites, with the dopants in quasi-random arrangement 2, stress-free", "series": ["HfO2 with 4 Ce on cation sites, in a cell of 32 formula units, stress-free: the dopants' arrangement changes", "HfO2 with 4 X on cation sites, in a cell of 32 formula units, with the dopants in quasi-random arrangement 2, stress-free: the element X changes", "HfO2 with n Ce on cation sites, in a cell of 32 formula units, with the dopants in quasi-random arrangement 2, stress-free: the number n changes"], "method": "Plane-wave PAW DFT in our DFT code, with static nuclei, in a neutral periodic cell of 32 formula units, Hf28Ce4O64. Structures were searched with the learned potential PET-MAD, which also proposed the steps, and relaxed on r²SCAN+rVV10's forces at the k-point (¼, ¼, ¼). Values in r²SCAN, PBEsol and LDA are each relaxed again in that functional, on its own lattice, and HSE06's are single points on the r²SCAN+rVV10 structures. Energies, gaps and charges are taken on four k-points that include Γ, after a search for lower electronic states, which also tries spin in the main method, and in the others if the gap is narrow. A gap is between the last filled and the first empty level there, a defect's included. The smooth cutoff is centred at 570 eV, or 510 eV in HSE06. The cell's edges are free and its angles held, but for the monoclinic phase's own. The polar phase's long axis is a, its polar and spacer layers alternate along b, and its polar axis is c. Space groups are those of the pure oxides. Each phase was tested for a plateau by relaxing its atoms further, towards 0.001 eV/Å, and then its cell if they moved, and any fall of over 0.5 meV per formula unit was kept. The cations are in one fixed quasi-random arrangement. Coordinations are Hoppe's effective ones, with their weighted bond lengths. The search for the tetragonal phase leans against forms in which Hf and Zr lose their eighth bond, and of two searches for a sevenfold phase, one that keeps it whole is preferred to one that half collapses. Two cells' levels are lined up by the mean electrostatic potential at their O atoms. There is no vibrational, surface or interface energy.", "known_errors": ["The checks against measurements give mean differences, for r²SCAN+rVV10 unless another method is named. Our marks were set beforehand. A value's is in brackets, and changes between compositions or stresses have to be within 50% of their size, with 80% going the right way.", "The polar phase's lattice constants, against measured ones of HfO2 with Ce, Y or Zr and of ZrO2: 0.6% off on 16 values (mark 1%). This met our marks.", "The HSE06 gap, against a film of Hf0.5Zr0.5O2: 6% too high on 1 value (mark 10%). This met our marks.", "The tetragonal phase's energy over the monoclinic's at 0 K, against the heats of that change in hot HfO2 and ZrO2: 28% too high on 2 values (mark 30%); the change is 98% off. This missed our marks.", "Whether the dopants with which one lab found a high remanent polarisation (Y, La, Sr, Ba, Nd, Sm and Er) favour polar over monoclinic HfO2, at 6.25%, more than those with a low one (Al, Ga, In, Mg, Co and Ni): 42 of 42 pairs go the right way. This met our marks. The order within either group wasn't tested.", "Which way HfO2's phases move with more Y, Sr, Ba, Mg or Ce, against experiment: 5 of 6 go the right way. This met our marks. The wrong one is Mg's.", "Other dopants weren't checked, nor the effects of vacancies or strain.", "VASP's r²SCAN+rVV10 differs by 6% on 23 energies (of 36 meV per formula unit on average).", "In undoped crystals, on 33 energies (of 47 meV per formula unit on average), the differences from the RPA are 6% for r²SCAN+rVV10, 33% for r²SCAN, 13% for PBEsol, 35% for LDA and 50% for HSE06.", "A doped cell's stress-free phases are searched twice, the second time harder. So a lower form may remain.", "Another quasi-random arrangement of the dopants changed 84 energies between phases by 24% on average, and 28 meV per formula unit at most."], "doubts": ["Some of these results are doubtful; see the notes after them."], "energy_over_the_polar_phase_meV_per_formula_unit": {"monoclinic (P2₁/c)": {"r²SCAN+rVV10": -9.9, "r²SCAN": -29.0, "PBEsol": -29.0, "LDA": -14.5, "HSE06": -42.6, "methods_agree_on_the_sign": "yes"}, "antipolar orthorhombic (Pbca)": {"r²SCAN+rVV10": -11.6, "r²SCAN": -8.0, "PBEsol": -8.9, "LDA": -10.3, "HSE06": -6.1, "methods_agree_on_the_sign": "yes"}, "tetragonal (P4₂/nmc)": {"r²SCAN+rVV10": 47.1, "r²SCAN": 47.5, "PBEsol": 40.2, "LDA": 34.0, "HSE06": 46.3, "methods_agree_on_the_sign": "yes"}, "non-polar orthorhombic (Pbcn)": {"r²SCAN+rVV10": 74.4, "r²SCAN": 33.3, "PBEsol": 71.2, "HSE06": 10.5, "methods_agree_on_the_sign": "yes among these, but there is no value in LDA"}}, "lowest_of_these": {"r²SCAN+rVV10": "antipolar or monoclinic (within 2 meV)", "r²SCAN": "monoclinic", "PBEsol": "monoclinic", "LDA": "monoclinic", "HSE06": "monoclinic"}, "changes": {"from": "HfO2 with Ce on 12.5% of the cation sites, stress-free", "the polar phase's own energy, in meV per formula unit": {"r²SCAN+rVV10": 1.1, "r²SCAN": 1.3, "PBEsol": 1.1, "LDA": 1.2, "HSE06": 1.4, "methods_agree_on_the_sign": "too close to tell"}, "the monoclinic (P2₁/c) phase's energy over the polar phase's, in meV per formula unit": {"r²SCAN+rVV10": 3.4, "r²SCAN": 2.9, "PBEsol": 3.0, "LDA": 3.4, "HSE06": 2.0, "methods_agree_on_the_sign": "too close to tell"}, "the antipolar orthorhombic (Pbca) phase's energy over the polar phase's, in meV per formula unit": {"r²SCAN+rVV10": -2.5, "r²SCAN": -2.7, "PBEsol": -2.6, "LDA": -2.6, "HSE06": -2.8, "methods_agree_on_the_sign": "yes"}, "the tetragonal (P4₂/nmc) phase's energy over the polar phase's, in meV per formula unit": {"r²SCAN+rVV10": 6.7, "r²SCAN": 5.0, "PBEsol": 5.2, "LDA": 4.7, "HSE06": 1.1, "methods_agree_on_the_sign": "too close to tell", "note": "In the other case the tetragonal cell has lost many of its eighth bonds."}, "the non-polar orthorhombic (Pbcn) phase's energy over the polar phase's, in meV per formula unit": {"r²SCAN+rVV10": 11.4, "r²SCAN": 9.2, "PBEsol": 9.4, "HSE06": 4.6, "methods_agree_on_the_sign": "yes among these, but there is no value in LDA", "note": "The other case's record lists a doubt on this."}, "the polar phase's gap, in eV": {"r²SCAN+rVV10": 0.01, "r²SCAN": 0.01, "PBEsol": 0.0, "LDA": 0.0, "HSE06": 0.01, "methods_agree_on_the_sign": "too close to tell"}, "the polar phase's last filled and first empty levels, in eV": {"HSE06": [0.0, 0.01]}}, "phases": {"polar orthorhombic (Pca2₁)": {"search": "PET-MAD relaxed 51 starts, of which 51 kept this phase, and r²SCAN+rVV10 refined 2.", "r²SCAN+rVV10": {"a_b_c_A": [5.272, 5.077, 5.098], "volume_per_cation_site_A3": 34.12, "by_element": {"Ce": {"coordination": 6.7, "bond_A": 2.263, "bader_charge_e": 2.41}, "Hf": {"coordination": 6.8, "bond_A": 2.136, "bader_charge_e": 2.73}, "O": {"coordination": 3.4, "bond_A": 2.146, "bader_charge_e": -1.34}}, "mean_anion_shifts_from_fluorite_A": {"tetragonal_along_a": 0.343, "polar_along_c": 0.273, "antipolar_along_c": 0.278}, "rms_shift_from_the_pure_phase_A": 0.1}, "r²SCAN": {"a_b_c_A": [5.289, 5.09, 5.114]}, "PBEsol": {"a_b_c_A": [5.266, 5.076, 5.096]}, "LDA": {"a_b_c_A": [5.219, 5.038, 5.052]}, "gap_eV": {"r²SCAN+rVV10": 2.31, "r²SCAN": 2.27, "PBEsol": 2.02, "LDA": 2.08, "HSE06": 3.9}}, "monoclinic (P2₁/c)": {"search": "PET-MAD relaxed 51 starts, of which 51 kept this phase, and r²SCAN+rVV10 refined 2.", "r²SCAN+rVV10": {"a_b_c_A": [5.327, 5.154, 5.22], "angles_deg": [90.0, 90.0, 99.0], "volume_per_cation_site_A3": 35.39, "by_element": {"Ce": {"coordination": 6.7, "bond_A": 2.25, "bader_charge_e": 2.41}, "Hf": {"coordination": 6.7, "bond_A": 2.132, "bader_charge_e": 2.72}, "O": {"coordination": 3.4, "bond_A": 2.144, "bader_charge_e": -1.34}}}, "r²SCAN": {"a_b_c_A": [5.369, 5.179, 5.21], "angles_deg": [90.0, 90.0, 99.2]}, "PBEsol": {"a_b_c_A": [5.335, 5.16, 5.21], "angles_deg": [90.0, 90.0, 99.4]}, "LDA": {"a_b_c_A": [5.274, 5.112, 5.179], "angles_deg": [90.0, 90.0, 99.3]}, "gap_eV": {"r²SCAN+rVV10": 2.33, "r²SCAN": 2.29, "PBEsol": 2.04, "LDA": 2.11, "HSE06": 3.88}, "last_filled_and_first_empty_levels'_shifts_from_the_polar_phase_eV": {"HSE06": [0.01, 0.0]}}, "antipolar orthorhombic (Pbca)": {"search": "PET-MAD relaxed 51 starts, of which 51 kept this phase, and r²SCAN+rVV10 refined 2.", "r²SCAN+rVV10": {"a_b_c_A": [5.262, 5.054, 5.099], "volume_per_cation_site_A3": 33.9, "by_element": {"Ce": {"coordination": 6.8, "bond_A": 2.264, "bader_charge_e": 2.41}, "Hf": {"coordination": 6.8, "bond_A": 2.139, "bader_charge_e": 2.73}, "O": {"coordination": 3.4, "bond_A": 2.148, "bader_charge_e": -1.34}}}, "r²SCAN": {"a_b_c_A": [5.271, 5.07, 5.115]}, "PBEsol": {"a_b_c_A": [5.256, 5.054, 5.097]}, "LDA": {"a_b_c_A": [5.214, 5.013, 5.053]}, "gap_eV": {"r²SCAN+rVV10": 2.41, "r²SCAN": 2.36, "PBEsol": 2.12, "LDA": 2.19, "HSE06": 3.99}, "last_filled_and_first_empty_levels'_shifts_from_the_polar_phase_eV": {"HSE06": [-0.09, 0.0]}}, "tetragonal (P4₂/nmc)": {"search": "PET-MAD relaxed 75 starts, of which 74 kept this phase, and r²SCAN+rVV10 refined 7.", "r²SCAN+rVV10": {"a_b_c_A": [5.208, 5.111, 5.118], "volume_per_cation_site_A3": 34.06, "by_element": {"Ce": {"coordination": 7.6, "bond_A": 2.306, "bader_charge_e": 2.42}, "Hf": {"coordination": 6.6, "bond_A": 2.135, "bader_charge_e": 2.73}, "O": {"coordination": 3.3, "bond_A": 2.152, "bader_charge_e": -1.35}}, "rms_shift_from_the_pure_phase_A": 0.27, "share_of_Hf_and_Zr_with_eight_bonds_of_those_that_vacancies_allow": 0.39}, "r²SCAN": {"a_b_c_A": [5.233, 5.123, 5.13]}, "PBEsol": {"a_b_c_A": [5.198, 5.107, 5.114]}, "LDA": {"a_b_c_A": [5.137, 5.068, 5.071]}, "gap_eV": {"r²SCAN+rVV10": 2.31, "r²SCAN": 2.28, "PBEsol": 2.06, "LDA": 2.11, "HSE06": 3.83}, "last_filled_and_first_empty_levels'_shifts_from_the_polar_phase_eV": {"HSE06": [-0.05, -0.12]}}, "non-polar orthorhombic (Pbcn)": {"search": "PET-MAD relaxed 51 starts, of which 51 kept this phase, and r²SCAN+rVV10 refined 2.", "r²SCAN+rVV10": {"a_b_c_A": [5.681, 4.995, 5.225], "volume_per_cation_site_A3": 37.07, "by_element": {"Ce": {"coordination": 5.8, "bond_A": 2.227, "bader_charge_e": 2.43}, "Hf": {"coordination": 5.8, "bond_A": 2.085, "bader_charge_e": 2.74}, "O": {"coordination": 2.9, "bond_A": 2.097, "bader_charge_e": -1.35}}}, "r²SCAN": {"a_b_c_A": [5.738, 4.984, 5.256]}, "PBEsol": {"a_b_c_A": [5.697, 4.986, 5.228]}, "gap_eV": {"r²SCAN+rVV10": 2.49, "r²SCAN": 2.47, "PBEsol": 2.25, "HSE06": 4.15}, "last_filled_and_first_empty_levels'_shifts_from_the_polar_phase_eV": {"HSE06": [-0.31, -0.06]}}}, "r²SCAN+rVV10_structure_of_the_polar_phase": {"cell_A": [[10.545, 0.0, 0.0], [0.0, 10.155, 0.0], [0.0, 0.0, 10.196]], "fractional_positions": {"Ce": "0.0056 0.9995 0.0107; 0.9880 0.2512 0.2582; 0.2375 0.0033 0.7511; 0.2426 0.5057 0.2511", "Hf": "0.0139 0.0061 0.5004; 0.9821 0.2424 0.7503; 0.0142 0.5139 0.9929; 0.0149 0.5114 0.5052; 0.9826 0.7387 0.2512; 0.9802 0.7363 0.7449; 0.2399 0.0070 0.2542; 0.2655 0.2416 0.9955; 0.2664 0.2393 0.5023; 0.2343 0.5082 0.7506; 0.2694 0.7390 0.0005; 0.2673 0.7417 0.4994; 0.5177 0.0101 0.9980; 0.5184 0.0093 0.4989; 0.4848 0.2396 0.2473; 0.4856 0.2446 0.7506; 0.5168 0.5089 0.9981; 0.5167 0.5092 0.4976; 0.4878 0.7475 0.2500; 0.4857 0.7383 0.7477; 0.7325 0.0115 0.2486; 0.7333 0.0075 0.7492; 0.7634 0.2459 0.9977; 0.7624 0.2414 0.5046; 0.7304 0.5117 0.2495; 0.7315 0.5072 0.7476; 0.7643 0.7389 0.9973; 0.7645 0.7429 0.4987", "O": "0.1445 0.1393 0.1264; 0.1233 0.1360 0.3806; 0.1248 0.1512 0.6218; 0.1182 0.1541 0.8752; 0.0638 0.4220 0.1686; 0.1668 0.3980 0.4321; 0.0627 0.4149 0.6865; 0.1852 0.4149 0.9329; 0.1268 0.6584 0.1185; 0.1151 0.6465 0.3783; 0.1343 0.6419 0.6227; 0.1163 0.6451 0.8693; 0.0699 0.9117 0.2068; 0.1877 0.9115 0.4428; 0.0585 0.9044 0.6767; 0.1810 0.9030 0.9396; 0.3876 0.1004 0.1256; 0.3696 0.1092 0.3751; 0.3912 0.1144 0.6198; 0.3731 0.1131 0.8785; 0.3190 0.3290 0.1715; 0.4215 0.3511 0.4193; 0.3140 0.3388 0.6805; 0.4321 0.3457 0.9256; 0.3928 0.6159 0.1195; 0.3747 0.6158 0.3785; 0.3841 0.5991 0.6248; 0.3674 0.6071 0.8734; 0.3192 0.8393 0.1805; 0.4331 0.8468 0.4258; 0.3202 0.8267 0.6747; 0.4299 0.8470 0.9210; 0.6304 0.1482 0.1245; 0.6157 0.1454 0.3753; 0.6347 0.1423 0.6266; 0.6151 0.1449 0.8746; 0.5614 0.4132 0.1781; 0.6781 0.4078 0.4269; 0.5663 0.4082 0.6741; 0.6795 0.4109 0.9252; 0.6358 0.6467 0.1256; 0.6172 0.6463 0.3751; 0.6321 0.6435 0.6240; 0.6159 0.6449 0.8747; 0.5714 0.9106 0.1760; 0.6823 0.9087 0.4253; 0.5645 0.9092 0.6772; 0.6838 0.9098 0.9283; 0.8683 0.1124 0.1284; 0.8627 0.1036 0.3813; 0.8821 0.1040 0.6264; 0.8588 0.1136 0.8709; 0.8092 0.3499 0.1739; 0.9226 0.3457 0.4460; 0.8126 0.3390 0.6841; 0.9324 0.3415 0.9323; 0.8814 0.6091 0.1216; 0.8653 0.6060 0.3728; 0.8792 0.6046 0.6227; 0.8633 0.6009 0.8712; 0.8256 0.8500 0.1686; 0.9306 0.8380 0.4311; 0.8123 0.8386 0.6769; 0.9274 0.8283 0.9181"}}, "notes_on_the_results": {"doubts": ["The cell that is listed as tetragonal is so only on average. It has distorted with the cell's own period, and only 39% of the Hf and Zr that could have eight bonds keep them. An undistorted tetragonal phase would lie higher.", "In LDA, the Pbcn phase relaxed to a structure nearer to the tetragonal phase. It ended 0.11 Å rms from the pure tetragonal phase, with 0 atoms over 0.7 Å from its sites, and 7% of the way to the polar phase."]}, "run_times": ["one phase's search with PET-MAD, and its r²SCAN+rVV10 relaxations in our DFT code, 5 runs (96 atoms): 225 to 528 s each on 4 vCPUs (AMD EPYC).", "one phase's search with PET-MAD, and its r²SCAN+rVV10 relaxations in our DFT code, 5 runs (96 atoms): 172 to 581 s each on 8 vCPUs (AMD EPYC, AMD EPYC 9755).", "tighter r²SCAN+rVV10 relaxations of the phases in our DFT code, 5 runs (96 atoms): 55 to 107 s each on 8 vCPUs (AMD EPYC, Intel Xeon).", "r²SCAN+rVV10 single points in our DFT code, with a search for lower electronic states and Bader charges (96 atoms): 2,950 s on 8 vCPUs (Intel Xeon).", "the phases, bands and saddle relaxed again in r²SCAN, in our DFT code, with steps from PET-MAD (96 atoms): 2,970 s on 8 vCPUs (Intel Xeon).", "tighter r²SCAN relaxations of the phases in our DFT code (96 atoms): 788 s on 8 vCPUs (Intel Xeon).", "r²SCAN single points in our DFT code, with a search for lower electronic states (96 atoms): 1,555 s on 8 vCPUs (AMD EPYC).", "the phases, bands and saddle relaxed again in PBEsol, in our DFT code, with steps from PET-MAD (96 atoms): 1,665 s on 8 vCPUs (AMD EPYC).", "tighter PBEsol relaxations of the phases in our DFT code (96 atoms): 537 s on 8 vCPUs (Intel Xeon).", "PBEsol single points in our DFT code, with a search for lower electronic states (96 atoms): 1,543 s on 8 vCPUs (Intel Xeon).", "the phases, bands and saddle relaxed again in LDA, in our DFT code, with steps from PET-MAD (96 atoms): 5,154 s on 8 vCPUs (Intel Xeon).", "tighter LDA relaxations of the phases in our DFT code (96 atoms): 445 s on 8 vCPUs (Intel Xeon).", "LDA single points in our DFT code, with a search for lower electronic states (96 atoms): 1,735 s on 8 vCPUs (Intel Xeon).", "HSE06 single points in our DFT code, with a search for lower electronic states (96 atoms): 5,259 s on 16 vCPUs (AMD EPYC).", "r²SCAN+rVV10 single points in our DFT code, with a search for lower electronic states (96 atoms): 222 s on 8 vCPUs (AMD EPYC).", "HSE06 single points in our DFT code, with a search for lower electronic states (96 atoms): 140 s on one H100."]}